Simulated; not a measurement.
{"formula": "Cu2Au3Ge", "space_group": "P4/mmm", "property": "Mössbauer parameters", "of": {"nucleus": "197Au"}, "method": {"name": "r²SCAN", "program": "dft", "known_error": "Those of linear gold(I) were 11 to 38% too small, and those of square-planar gold(III) up to 1.9 mm/s off, most of all where the measured one is near zero."}, "notes": ["Spin–orbit coupling is left out, which can move the gradients at and beside Au. In our tests it moved some heavy elements' by next to nothing, and Bi's in Bi₂Se₃ by over half."], "caution": "Some of these results are doubtful; see the notes after them.", "structure": {"cell": {"a": 2.899, "c": 11.257}, "sites": [["Cu", "2g", 0, 0, 0.1533], ["Au", "1c", 0.5, 0.5, 0], ["Au", "2h", 0.5, 0.5, 0.3074], ["Ge", "1b", 0, 0, 0.5]], "relaxed_in": "r²SCAN", "starting_structure": "a calculated one from the Alexandria database"}, "values": {"sites": {"Au1": {"isomer_shift_mm_per_s": null, "quadrupole_splitting_mm_per_s": 0.79, "Vzz_1e21_V_per_m2": 7.49, "asymmetry": 0, "Vzz_axis": "along c"}, "Au2": {"isomer_shift_mm_per_s": null, "quadrupole_splitting_mm_per_s": 0.6, "Vzz_1e21_V_per_m2": 5.67, "asymmetry": 0, "Vzz_axis": "along c"}}}, "ground_state": {"method": "r²SCAN", "program": "dft", "energy_above_hull_meV_per_atom": 105, "magnetic_order": "none"}, "notes_on_the_results": {"notes": ["The parameters are for atoms at rest. Velocities are for the γ ray of 77.3 keV. The splitting has the sign of eQVzz, for the ground level's tabulated quadrupole moment Q of +547 mb (Stone, IAEA, INDC(NDS)-0833, 2021). A site's number counts its element's sites in the structure's order.", "At Au1 the isomer shift comes out as +1.47 mm/s.", "At Au1, a coarser mesh of k-points changes the quadrupole splitting by 0.08 mm/s.", "At Au2 the isomer shift comes out as +1.35 mm/s.", "At Au2, a coarser mesh of k-points changes the quadrupole splitting by 0.04 mm/s.", "By Löwdin's projections in the DFT code, Au1's d orbitals hold 9.76 electrons, and dxy + dx²−y² − (dxz + dyz)/2 − dz² is −0.01, with z along the axis of Vzz; Au2's d orbitals hold 9.72 electrons, and dxy + dx²−y² − (dxz + dyz)/2 − dz² is +0.01, with z along the axis of Vzz. These counts move charge from anions to cations, so they compare only between sites with like neighbours, and to about 0.03 electron. A positive imbalance makes Vzz more positive, but uneven p orbitals, which aren't counted, often outweigh it.", "The isomer shift is against a source in Pt, from the density at the nucleus by a straight line that is fitted to the measured shifts of 12 sites. It misses those by nearly a fifth of their range, so the shift isn't given as a value."]}, "run_times": {"this_property": ["r²SCAN single point with electric field gradients (6 atoms, 3,920 k-points): 30 s on 4 vCPUs (Intel Xeon).", "r²SCAN single point with electric field gradients on a coarser k-mesh as a check (6 atoms, 1,936 k-points): 35 s on 4 vCPUs (Intel Xeon).", "r²SCAN single point (6 atoms, 864 k-points): 20 s on 4 vCPUs (AMD EPYC).", "Together these used 5.7 vCPU-minutes."]}}